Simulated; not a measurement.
{"formula": "VRhSn", "space_group": "F-43m", "property": "Pockels effect", "method": {"name": "r²SCAN perturbation theory for χ⁽²⁾, the Raman tensors, the Born charges and the vibrations at Γ, in a clamped cell at 0 K and at low optical frequency", "program": "The DFT code, with our own scripts for combining those by Veithen, Gonze and Ghosez's formula", "known_error": "In our tests on three crystals whose gaps in r²SCAN are under 1.5 eV, CdSe's r was 0.9 times the measured one, GaAs's 1.4 times, and CuCl's had the wrong sign."}, "notes": ["r is in Voigt's notation, with x, y and z along a, b and c. Symmetry gives the entries that aren't listed, and all change sign in the inverted crystal.", "Each largest value is over all polarisations of the light and directions of the field. The field's sense, which isn't given, is the one that makes r positive, and its parts' signs follow that.", "A field E changes the refractive index n by −n³rE/2.", "A direction in square brackets is a lattice vector's.", "The values leave out spin–orbit coupling.", "The remaining notes are on the crystal's structure and ground state.", "In an intermetallic compound, boride, carbide or silicide of a transition metal, the gap in r²SCAN can be too wide as well as too narrow."], "values": {"largest_r_pm_per_V": 2.67, "largest_n3r_pm_per_V": 435, "largest_n3r_over_the_permittivity_along_the_field_pm_per_V": 9.8, "of_the_largest_r": {"light_polarised": "along [111]", "field": "along [111]", "electrons_part_pm_per_V": 1.69, "ions_part_pm_per_V": 0.97, "clamped_permittivity_along_the_field": 44.4, "vibrations_that_give_most": [{"frequency_cm-1": 199, "part_pm_per_V": 0.73, "kinetic_energy": "69% on V and 31% on Sn"}, {"frequency_cm-1": 227, "part_pm_per_V": 0.24, "kinetic_energy": "62% on Rh, 26% on Sn and 12% on V"}]}, "r_pm_per_V": {"r41": -2.31}, "electrons_parts_pm_per_V": {"r41": -1.47}, "ions_parts_pm_per_V": {"r41": -0.84}, "refractive_index": 5.464}, "structure": {"cell": {"a": 6.015}, "sites": [["V", "4a", 0, 0, 0], ["Rh", "4c", 0.25, 0.25, 0.25], ["Sn", "4b", 0.5, 0.5, 0.5]], "relaxed_in": "r²SCAN", "starting_structure": "a calculated one from the Open Quantum Materials Database"}, "ground_state": {"method": "r²SCAN", "program": "dft", "energy_above_hull_meV_per_atom": 69, "magnetic_order": "none"}, "notes_on_the_results": {"notes": ["The electrons' response keeps r²SCAN's own gap, which is about 0.6 eV on its k-mesh, though a mesh can miss the band edges. The cell is clamped, as above its acoustic resonances, so the part that a piezoelectric strain adds is left out.", "The product n³r is largest for about the same light and field as r.", "The ratio of n³r to the clamped permittivity along the field is largest for about the same light and field as r."]}, "run_times": {"this_property": ["r²SCAN DFPT Raman tensors and χ⁽²⁾ with their ground state (3 atoms, 6×6×6 k-mesh, 10×10×10 k-mesh for the density and further k-points of its own for the field's response): 58 s on 16 vCPUs (Intel Xeon).", "r²SCAN DFPT Γ-point phonons, permittivity and Born charges with their ground state (3 atoms, 432 k-points, 12×12×12 k-mesh for the density and further k-points of its own for the field's response): 31 s on 4 vCPUs (Intel Xeon).", "Together these used 18 vCPU-minutes."]}}